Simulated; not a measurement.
{"title": "HF breaking the last Si–N back bond of (*NH)Si(CH₃)₃, with H₂O as the proton's relay, on α-cristobalite SiO₂(101) with 4.9 single silanols per nm²", "sort": "cleavage of the last back bond", "process": "chemical etching, by neutral molecules or atoms in a vacuum, with no ions, light or solvent", "equation": "(*NH)Si(CH₃)₃ + HF(g) + H₂O(g) → *NH₂ + H₂O(g) + SiF(CH₃)₃(g)", "notation": "A star marks an atom that is bound to the rest of the solid, a dot a dangling bond, and (g) one molecule or atom in the gas.", "surface": "α-cristobalite SiO₂(101) with 4.9 single silanols per nm². In place of one OH, a further Si atom with CH₃, CH₃ and CH₃ was bound to the surface through NH.", "molecules": ["HF, hydrogen fluoride", "H₂O, water"], "series": [{"series": "A molecule breaks one of a surface atom's bonds (the etchant: HF; the surface: α-cristobalite SiO₂(101) with 4.9 single silanols per nm²; the site: 1; the bond: to *NH (a back bond); the atom's end groups: (CH₃)₃; the atom's bonds to the solid: 1; the added atom: Si through NH)", "what_changes": "the proton's relay", "here": "H₂O"}, {"series": "A molecule breaks one of a surface atom's bonds (the etchant: HF; the proton's relay: H₂O; the surface: α-cristobalite SiO₂(101) with 4.9 single silanols per nm²; the site: 1; the bond: to *NH (a back bond); the atom's bonds to the solid: 1; the added atom: Si through NH)", "what_changes": "the atom's end groups", "here": "(CH₃)₃"}], "method": {"slab": "The slab was cut from the bulk crystal, with two sheets of tetrahedra. Its lowest layers are held at the bulk's places, and their cut bonds are capped with H. Its top was annealed with the learned potential PET-MAD-S 1.6, and r²SCAN+rVV10 then chose among several forms. For this record DFT relaxed all but the 40 held atoms of the slab's 125 (Si₃₃C₃H₂₅NO₆₃), in a periodic cell of 12.86 by 12.86 Å at 99° (1.63 nm²) that is 27.5 Å high. The cell's sides and the held atoms' places were set beforehand, with our DFT code, another plane-wave PAW code.", "dft": "Plane-wave PAW DFT in VASP 6.6.1, with a cutoff of 500 eV, the Γ point alone, Gaussian smearing of 0.01 eV and a dipole correction. Each gas is one molecule in a box, at the same cutoff. The PAW datasets are VASP's C_GW_new, F_GW_new, H_GW, N_GW_new, O_GW_new and Si, whose projectors are applied in real space on slabs. Structures were converged on r²SCAN+rVV10's own forces, to 0.03 eV/Å unless a doubt says otherwise, by our optimiser, in which a learned potential only chooses the next point. Each energy is then a single point from a fresh start, with its total moment held at a whole number. Where a closed shell on a slab had orbitals that polarise easily, or a narrow gap, a start with opposed moments was tried too, and a triplet if that won, if the gap was narrow or, in r²SCAN+rVV10, if one atom had filled and empty levels close together. A molecule with a small gap was tried at other total moments. Other methods began from r²SCAN+rVV10's moments, and on a slab kept an open shell's total. The lowest state is given, and that search can miss a lower one. The values in HSE06-D3(BJ), rev-vdW-DF2 and RPBE are such single points on r²SCAN+rVV10's structures, and not those methods' own minima or saddles. RPBE has no dispersion term, so can put a state that dispersion binds, as it does a large adsorbed molecule, far too high. Short launches in RPBE start each run, seed its spins, and print the charges of r²SCAN+rVV10's orbitals, which they then hold still. Their energies and forces, of which VASP can warn, aren't used. HSE06's exact exchange is on VASP's coarser grid (PRECFOCK = Fast), which by an estimate puts about 1% of such cases off by 0.02 to 0.05 eV, or over 10% of a small value.", "search": "Paths were searched with the potential PET-MAD (PET-MAD-S 1.6, learned from r²SCAN without spin), with D3(BJ) added. From 1 choice of reacting atoms it relaxed 179 poses with the bonds half made, tried to climb from 28 of them to saddles, and drove the bonds from 16 other starts, and found 33 paths, repeats included. 7 of the lowest paths were then tried in DFT. The record gives one that runs downhill from the gas if there is one, and otherwise the lowest, preferring those without side reactions. Each saddle has a negative curvature in DFT, and was followed down on both sides. A lower path, or another reaction altogether, may exist. Any barrier between the gas and the path's start wasn't searched for in DFT. Beside those counts, a second search from 40 new starts, with another learned potential, offered DFT two further paths. The path that is given came from it. The lowest product was also sought by a second search, from new starts. Adsorbed forms were then sought again, by 242 relaxations on PET-MAD, this time also keeping those in which a proton passes to a base. DFT relaxed 4 of the new forms.", "clusters": "A value “on a cluster” is the slab's in HSE06-D3(BJ), plus the named method's less HSE06-D3(BJ)'s on C3H16FNOSi2, which is cut from each structure around the reacting atoms, with H on its 3 cut bonds. A gas is its own cluster. Those runs are PySCF's, all-electron and scalar-relativistic (X2C), with density fitting and no counterpoise correction. The functionals are in x2c-TZVPPall with added diffuse functions, and the VV10 and rVV10 terms are evaluated on densities that were converged without them. CCSD(T) is on restricted Hartree–Fock orbitals in x2c-TZVPPall, with a frozen core, and without the empty natural orbitals that MP2 and HSE06 hardly fill. MP2 adds those orbitals and the step to x2c-QZVPPall with diffuse functions, without extrapolating. Whatever the cluster leaves out, such as most of a molecule's binding by dispersion, stays the hybrid's. As a test of the cut, the change from r²SCAN+rVV10 to HSE06-D3(BJ) in the barrier differs by 0.02 eV between cluster and slab, or 3% of that value. In six steps of deposition, ωB97M-V's values on a cluster lay a mean 0.07 eV (6%) from its values on the whole slab in our DFT code, mostly binding more, and 0.19 eV (25%) for one adsorption.", "zero_point_terms": "They are harmonic, from the vibrations of 12 atoms at and around the reacting bonds, with all the others held. DFT's are from central differences of 0.03 Å, which soften the turning of an X–H, so that a free H₂'s or HF's reads up to about 200i cm⁻¹. None is given for a value whose free molecule isn't wholly among those atoms. "}, "known_errors": ["Where 17 saddles from the same search were set against experiments, mostly for small molecules on silicon and metals, r²SCAN+rVV10's energy from the gas was off by 0.38 eV on average (70% of their mean size), and too low in 16. Against seven measured activation energies of eliminations from silanes, halodisilanes and germanes in the gas, r²SCAN+rVV10 with zero-point terms was off by 0.18 eV on average (8%), and missed our mark on the changes between like reactions (0.28 eV off, or about 100% of their mean size). On those molecules ωB97M-V (7%) and CCSD(T) (5%) met our marks. The highest step of one atom's removal didn't predict the measured activation energies of eight whole etches of Si and SiO₂, and missed our mark. Three of those, all by halogens or their atoms, had a stage for which no path to a stable product was found, and the other five were off by 0.8 eV on average (about 80%). These checks, and any counts of repeated searches, are from calculations in our DFT code, another code. The quickest 26 of 28 steps that were searched afresh in both codes had the same sort of outcome, though in one a search found only a part of the path. Their r²SCAN+rVV10 barriers and other energies differed by a mean 0.018 eV (under 2%), and by at most 0.05 eV but for two reaction energies (0.13 and 0.28 eV), whose searches probably found different products. The other 2 weren't compared.", "In a random 44 steps with a whole barrier, a harder search from another seed moved that by a mean 0.04 eV (3%), and lowered no highest saddle by over 0.05 eV, but in two it found only a barrier 0.3 or 0.5 eV (5 or 48%) higher. Of eight with a partial or stray path, it lowered one by 1.05 eV (75% of those barriers' mean). Of 11 with no barrier, it gave a saddle in one. ", "Energies are electronic ones, extrapolated to no smearing, with no zero-point, thermal or entropy terms and no spin–orbit coupling. They hold for this slab and coverage, and the slab's size wasn't varied for this case.", "A lower adsorbed form may still lie nearby. "], "reacting_bonds": {"mechanism_searched": "The reacting Si atom gains F, and the N atom from which it parts gains H. The proton goes by way of H₂O, which takes it and gives up one of its own.", "site_and_mechanism": "by a relay", "bonds_to_form": ["Si112–F126", "O128–H127", "N111–H129"], "bonds_to_break": ["F126–H127", "O128–H129", "Si112–N111"]}, "outcome": "Three saddles were found on the path. The step's largest rise is from the path's end to the products apart.", "values": [{"quantity": "barrier", "definition": "The energy of saddle 3 less that of intermediate 3. It's the path's largest rise from a minimum to a later saddle.", "eV": {"r²SCAN+rVV10": 0.81, "CCSD(T) on a cluster": 0.75, "HSE06-D3(BJ)": 0.88, "rev-vdW-DF2": 0.88, "RPBE": 0.84, "ωB97M-V on a cluster": 0.77}}, {"quantity": "saddle's energy from the gas", "definition": "The energy of saddle 3 less that of the reactants apart. It's negative where the saddle lies below the gas's level.", "eV": {"r²SCAN+rVV10": -0.83, "CCSD(T) on a cluster": -0.57, "HSE06-D3(BJ)": -0.61, "rev-vdW-DF2": -0.64, "RPBE": 0.09, "ωB97M-V on a cluster": -0.68}}, {"quantity": "reverse barrier", "definition": "The energy of saddle 3 less that of the path's end. It's the largest such rise on the way back from the path's end.", "eV": {"r²SCAN+rVV10": 0.92, "CCSD(T) on a cluster": 0.99, "HSE06-D3(BJ)": 0.96, "rev-vdW-DF2": 0.88, "RPBE": 1.24, "ωB97M-V on a cluster": 0.95}}, {"quantity": "largest rise", "definition": "Each method's own largest rise from one state to a later one, between the reactants and the products, among the states that it calculated. In r²SCAN+rVV10 it's from the path's end to the products apart. In r²SCAN+rVV10 its surface after the step lies 0.23 eV above the lowest product found, so a better way to the gas may need up to that much less.", "eV": {"r²SCAN+rVV10": 1.24, "CCSD(T) on a cluster": 1.18, "HSE06-D3(BJ)": 1.21, "rev-vdW-DF2": 1.13, "RPBE": 0.84, "ωB97M-V on a cluster": 1.2}, "agreement": "The slab's 3 methods with dispersion span 0.11 eV, or 9% of r²SCAN+rVV10's value."}, {"quantity": "adsorption energy", "definition": "The energy of intermediate 3 less that of the reactants apart. It's negative where the gas binds, and includes a proton's move to a base. Only places near the reacting sites were searched.", "eV": {"r²SCAN+rVV10": -1.64, "CCSD(T) on a cluster": -1.32, "HSE06-D3(BJ)": -1.49, "rev-vdW-DF2": -1.52, "RPBE": -0.75, "ωB97M-V on a cluster": -1.44}}, {"quantity": "reaction energy", "definition": "The energy of the products apart less that of the reactants apart. It's negative where the step releases energy. The surface after was relaxed from this path's end, and may not be in its lowest form.", "eV": {"r²SCAN+rVV10": -0.5, "CCSD(T) on a cluster": -0.38, "HSE06-D3(BJ)": -0.36, "rev-vdW-DF2": -0.39, "RPBE": -0.97, "ωB97M-V on a cluster": -0.42}, "agreement": "The slab's 3 methods with dispersion agree on the sign, and span 0.14 eV, or 28% of r²SCAN+rVV10's value. RPBE, without dispersion, has the same sign as r²SCAN+rVV10."}, {"quantity": "reaction energy to the lowest product found", "definition": "The same equation's energy, to the lowest product of a separate search over sites and conformers, which a learned potential proposed and DFT relaxed. No path to that product was calculated. This case's series take this value. Its route or site: by a relay. In it N111 is bonded to H125, H129 and Si81; H129 is bonded to N111.", "eV": {"r²SCAN+rVV10": -0.73, "HSE06-D3(BJ)": -0.55, "rev-vdW-DF2": -0.65, "RPBE": -1.06}, "agreement": "The slab's 3 methods with dispersion agree on the sign, and span 0.18 eV, or 25% of r²SCAN+rVV10's value. RPBE, without dispersion, has the same sign as r²SCAN+rVV10."}, {"quantity": "reaction energy before anything leaves", "definition": "The energy of the path's end less that of the reactants apart.", "eV": {"r²SCAN+rVV10": -1.74, "CCSD(T) on a cluster": -1.56, "HSE06-D3(BJ)": -1.56, "rev-vdW-DF2": -1.52, "RPBE": -1.14, "ωB97M-V on a cluster": -1.62}}, {"quantity": "desorption energy of what leaves", "definition": "The energy of the products apart less that of the path's end. It includes the surface's relaxation afterwards, and no barrier to it was searched for. In r²SCAN+rVV10 its surface after the step lies 0.23 eV above the lowest product found, so a better way to the gas may need up to that much less.", "eV": {"r²SCAN+rVV10": 1.24, "CCSD(T) on a cluster": 1.18, "HSE06-D3(BJ)": 1.21, "rev-vdW-DF2": 1.13, "RPBE": 0.17, "ωB97M-V on a cluster": 1.2}, "agreement": "The slab's 3 methods with dispersion agree on the sign, and span 0.11 eV, or 9% of r²SCAN+rVV10's value. RPBE, without dispersion, has the same sign as r²SCAN+rVV10."}], "notes": ["Where two minima follow each other on the path, the saddle between them wasn't located. They can differ in conformation or in bonding.", "No rate is given, since the barrier or the vibrations that were calculated don't support one."], "states": {"about": "All of these are r²SCAN+rVV10's, unless a key names another method. An atom's number is its place in the cell, and a bonded neighbour is any atom within about 1.3 times the sum of the covalent radii, which at a saddle can be a mere contact. Energies count from the surface before the step, with any arriving gas far away. An imaginary wavenumber is from DFT's curvature along a direction that the optimiser's model gave, so its size is roughly a lower limit. Stiff vibrations are the harmonic ones above 1300 cm⁻¹, of the atoms around the reacting bonds alone. A slab's gap and edges are those of the whole thin slab at its k-points, surface states and underside included, so they aren't the material's own. Where a molecule has no bound empty level, its LUMO is a state of its box. The dipole is the whole cell's, and is positive where its positive end is on top. Bader's charges are from VASP's smooth valence density, in basins that critic2 found, and in tests lay up to 0.23 e from those of our DFT code (about 6% of Si's, and 10% of H's). ", "in_order": [{"state": "the surface before the step", "is": "a minimum", "lengths_Å": {"Si112–N111": 1.76}, "stiff_vibrations_per_cm": [3444], "bonded_neighbours_Å": {"N111": "H125 1.02, Si81 1.70, Si112 1.76", "Si112": "N111 1.76, C121 1.86, C117 1.86, C113 1.86"}, "bader_charges_e": {"N111": -2.01, "Si112": 2.86}, "gap_eV": {"r²SCAN+rVV10": 5.41, "HSE06-D3(BJ)": 6.24}, "band_edges_from_the_vacuum_eV": {"r²SCAN+rVV10": {"highest_filled": -6.78, "lowest_empty": -1.37}, "HSE06-D3(BJ)": {"highest_filled": -7.46, "lowest_empty": -1.22}}, "dipole_e_Å": 0.12, "angles_deg": {"Si112–N111–Si81": 125}}, {"state": "the first arriving gas", "is": "a molecule of HF", "lengths_Å": {"F126–H127": 0.92}, "stiff_vibrations_per_cm": [4055], "bonded_neighbours_Å": {"F126": "H127 0.92", "H127": "F126 0.92"}, "bader_charges_e": {"F126": -0.77, "H127": 0.77}, "homo_lumo_gap_eV": {"r²SCAN+rVV10": 9.72, "HSE06-D3(BJ)": 10.73}}, {"state": "the second arriving gas", "is": "a molecule of H₂O", "lengths_Å": {"O128–H129": 0.96}, "stiff_vibrations_per_cm": [1629, 3778, 3882], "bonded_neighbours_Å": {"O128": "H129 0.96, H130 0.96", "H129": "O128 0.96"}, "bader_charges_e": {"O128": -1.25, "H129": 0.62}, "homo_lumo_gap_eV": {"r²SCAN+rVV10": 7.19, "HSE06-D3(BJ)": 7.95}}, {"state": "the adsorbed complex", "is": "a minimum off the path, the lowest that was found with the gas whole, which may lie at another site", "energy_eV": -1.36, "lengths_Å": {"O128–H127": 1.41, "F126–H127": 1.01, "O128–H129": 0.98, "F126–H102": 1.63, "H129–O97": 1.78}, "stiff_vibrations_per_cm": [1658, 2450, 3445, 3470, 3705], "bonded_neighbours_Å": {"O97": "H101 0.97, Si73 1.63", "H102": "O98 0.98", "F126": "H127 1.01", "H127": "F126 1.01", "O128": "H130 0.97, H129 0.98", "H129": "O128 0.98"}, "bader_charges_e": {"O97": -1.49, "H102": 0.74, "F126": -0.82, "H127": 0.76, "O128": -1.35, "H129": 0.71, "sum over the atoms from the gas": -0.01}, "gap_eV": {"r²SCAN+rVV10": 4.88, "HSE06-D3(BJ)": 5.74}, "dipole_e_Å": -0.09}, {"state": "the path's start", "is": "a minimum", "energy_eV": -1.22, "lengths_Å": {"Si112–F126": 4.84, "O128–H127": 1.53, "N111–H129": 1.66, "F126–H127": 0.97, "O128–H129": 1.03, "Si112–N111": 1.79}}, {"state": "saddle 1", "is": "a saddle", "energy_eV": -1.08, "lengths_Å": {"Si112–F126": 4.58, "O128–H127": 1.34, "N111–H129": 1.19, "F126–H127": 1.04, "O128–H129": 1.35, "Si112–N111": 1.83}, "angles_deg": {"H127–F126–Si112": 51, "N111–Si112–F126": 50, "F126–H127–O128": 174, "H129–O128–H127": 104, "O128–H129–N111": 171, "Si112–N111–H129": 104}, "imaginary_wavenumber_per_cm": 370, "stiff_vibrations_per_cm": [1362, 1503, 1634, 2049, 3286, 3814], "bonded_neighbours_Å": {"N111": "H125 1.03, H129 1.19, Si81 1.77, Si112 1.83", "Si112": "N111 1.83, C113 1.85, C117 1.86, C121 1.86", "F126": "H127 1.04", "H127": "F126 1.04", "O128": "H130 0.96", "H129": "N111 1.19"}, "bader_charges_e": {"N111": -1.89, "Si112": 2.83, "F126": -0.81, "H127": 0.73, "O128": -1.28, "H129": 0.58}, "gap_eV": {"r²SCAN+rVV10": 6.39, "HSE06-D3(BJ)": 7.27}, "dipole_e_Å": 0.28}, {"state": "intermediate 1", "is": "a minimum", "energy_eV": -1.11, "lengths_Å": {"Si112–F126": 4.41, "O128–H127": 1.15, "N111–H129": 1.07, "F126–H127": 1.19, "O128–H129": 1.64, "Si112–N111": 1.86}}, {"state": "saddle 2", "is": "a saddle", "energy_eV": -1.09, "lengths_Å": {"Si112–F126": 3.88, "O128–H127": 1.06, "N111–H129": 1.04, "F126–H127": 1.34, "O128–H129": 1.83, "Si112–N111": 1.88}, "angles_deg": {"H127–F126–Si112": 73, "N111–Si112–F126": 50, "F126–H127–O128": 169, "H129–O128–H127": 86, "O128–H129–N111": 155, "Si112–N111–H129": 105}, "stiff_vibrations_per_cm": [1575, 1655, 2183, 3064, 3285, 3840], "bonded_neighbours_Å": {"N111": "H125 1.03, H129 1.04, Si81 1.80, Si112 1.88", "Si112": "C113 1.85, C121 1.85, C117 1.86, N111 1.88", "F126": "none", "H127": "O128 1.06", "O128": "H130 0.96, H127 1.06", "H129": "N111 1.04"}, "bader_charges_e": {"N111": -1.82, "Si112": 2.82, "F126": -0.8, "H127": 0.71, "O128": -1.33, "H129": 0.54}, "gap_eV": {"r²SCAN+rVV10": 6.36, "HSE06-D3(BJ)": 7.42}, "dipole_e_Å": 0.27}, {"state": "intermediate 2", "is": "a minimum", "energy_eV": -1.35, "lengths_Å": {"Si112–F126": 3.4, "O128–H127": 0.99, "N111–H129": 1.03, "F126–H127": 1.59, "O128–H129": 3.26, "Si112–N111": 1.85}}, {"state": "intermediate 3", "is": "a minimum", "energy_eV": -1.64, "lengths_Å": {"Si112–F126": 3.43, "O128–H127": 0.96, "N111–H129": 1.03, "F126–H127": 3.58, "O128–H129": 2.05, "Si112–N111": 1.85}, "stiff_vibrations_per_cm": [1346, 1574, 1650, 2248, 3286, 3355, 3834], "bonded_neighbours_Å": {"N111": "H129 1.03, H125 1.10, Si81 1.78, Si112 1.85", "Si112": "N111 1.85, C113 1.85, C117 1.85, C121 1.86", "F126": "none", "H127": "O128 0.96", "O128": "H127 0.96, H130 0.99", "H129": "N111 1.03"}, "bader_charges_e": {"N111": -1.89, "Si112": 2.83, "F126": -0.8, "H127": 0.64, "O128": -1.29, "H129": 0.53}, "gap_eV": {"r²SCAN+rVV10": 6.51, "HSE06-D3(BJ)": 7.52}, "dipole_e_Å": 0.38}, {"state": "saddle 3", "is": "a saddle", "energy_eV": -0.83, "lengths_Å": {"Si112–F126": 1.75, "O128–H127": 0.96, "N111–H129": 1.02, "F126–H127": 3.93, "O128–H129": 3.24, "Si112–N111": 2.33}, "angles_deg": {"H127–F126–Si112": 100, "N111–Si112–F126": 74, "F126–H127–O128": 59, "H129–O128–H127": 126, "O128–H129–N111": 73, "Si112–N111–H129": 101}, "stiff_vibrations_per_cm": [1573, 1646, 3438, 3475, 3508, 3837], "bonded_neighbours_Å": {"N111": "H129 1.02, H125 1.02, Si81 1.74, Si112 2.33", "Si112": "F126 1.75, C113 1.87, C121 1.88, C117 1.90, N111 2.33", "F126": "Si112 1.75", "H127": "O128 0.96", "O128": "H127 0.96, H130 0.98", "H129": "N111 1.02"}, "bader_charges_e": {"N111": -1.66, "Si112": 2.86, "F126": -0.88, "H127": 0.66, "O128": -1.31, "H129": 0.45}, "gap_eV": {"r²SCAN+rVV10": 5.28, "HSE06-D3(BJ)": 6.01}, "dipole_e_Å": 0.23}, {"state": "the path's end", "is": "a minimum", "energy_eV": -1.74, "lengths_Å": {"Si112–F126": 1.65, "O128–H127": 0.96, "N111–H129": 1.01, "F126–H127": 4.57, "O128–H129": 3.72, "Si112–N111": 3.56}, "stiff_vibrations_per_cm": [1578, 1657, 3473, 3520, 3603, 3818], "bonded_neighbours_Å": {"N111": "H129 1.01, H125 1.01, Si81 1.70", "Si112": "F126 1.65, C113 1.85, C121 1.85, C117 1.86", "F126": "Si112 1.65", "H127": "O128 0.96", "O128": "H127 0.96, H130 0.98", "H129": "N111 1.01"}, "bader_charges_e": {"N111": -1.7, "Si112": 2.88, "F126": -0.86, "H127": 0.66, "O128": -1.29, "H129": 0.46}, "gap_eV": {"r²SCAN+rVV10": 5.63, "HSE06-D3(BJ)": 6.43}, "dipole_e_Å": 0.63}, {"state": "the surface after the step", "is": "a minimum", "lengths_Å": {"N111–H129": 1.01}, "stiff_vibrations_per_cm": [1573, 3534, 3626], "bonded_neighbours_Å": {"N111": "H129 1.01, H125 1.01, Si81 1.69", "H129": "N111 1.01"}, "bader_charges_e": {"N111": -1.69, "H129": 0.47}, "gap_eV": {"r²SCAN+rVV10": 5.57, "HSE06-D3(BJ)": 6.37}, "band_edges_from_the_vacuum_eV": {"r²SCAN+rVV10": {"highest_filled": -6.79, "lowest_empty": -1.22}, "HSE06-D3(BJ)": {"highest_filled": -7.6, "lowest_empty": -1.23}}, "dipole_e_Å": 0.35}, {"state": "the first leaving gas", "is": "a molecule of H₂O", "lengths_Å": {"O128–H127": 0.96}, "stiff_vibrations_per_cm": [1634, 3777, 3881], "bonded_neighbours_Å": {"H127": "O128 0.96", "O128": "H127 0.96, H130 0.96"}, "bader_charges_e": {"H127": 0.61, "O128": -1.22}, "homo_lumo_gap_eV": {"r²SCAN+rVV10": 7.2, "HSE06-D3(BJ)": 7.95}}, {"state": "the second leaving gas", "is": "a molecule of SiC₃H₉F", "lengths_Å": {"Si112–F126": 1.61}, "bonded_neighbours_Å": {"Si112": "F126 1.61, C113 1.86, C117 1.86, C121 1.86", "F126": "Si112 1.61"}, "bader_charges_e": {"Si112": 2.92, "F126": -0.86}, "homo_lumo_gap_eV": {"r²SCAN+rVV10": 7.29, "HSE06-D3(BJ)": 7.62}}]}, "structures": {"about": "Positions in Å of the reacting groups and the atoms that hold them, with the vacuum along +z. The minima and saddles are r²SCAN+rVV10's. The slab is periodic in its plane, so two bonded atoms may be printed a cell apart."}, "run_times": ["relaxations with the learned potential PET-MAD and D3(BJ) (125 atoms): 203 s on 8 vCPUs (Intel Xeon).", "search for the step's paths with the learned potential PET-MAD and D3(BJ) (130 atoms): 14,449 s on 16 vCPUs (AMD EPYC).", "starts for a second search with the learned potential PET-MAD and D3(BJ) (130 atoms): 489 s on 8 vCPUs (AMD EPYC).", "searches for saddles and their ends with a learned potential, and not DFT (130 atoms): 198 s on one shared H100.", "single points on a second search's paths with the learned potential PET-MAD and D3(BJ) (130 atoms): 291 s on 4 vCPUs (AMD EPYC).", "search for the lowest product with the learned potential PET-MAD and D3(BJ), 2 runs (127 to 130 atoms): 309 to 502 s each on 16 vCPUs (AMD EPYC, Intel Xeon).", "first guesses at the step's saddles with the learned potential PET-MAD and D3(BJ) (127 atoms): 417 s on 16 vCPUs (AMD EPYC).", "relaxations with a learned potential, and not DFT (113 atoms): 37 s on one shared H100.", "checks of the proposed structures with the learned potential PET-MAD and D3(BJ) (127 atoms): 83 s on 8 vCPUs (AMD EPYC).", "search for adsorbed complexes with the learned potential PET-MAD and D3(BJ), 2 runs (130 atoms): 916 to 1,382 s each on 16 vCPUs (AMD EPYC, Intel Xeon).", "single points of a molecule or a capped cluster in HSE06-D3(BJ), ωB97M-V, r²SCAN+rVV10, in a triple-zeta basis, in PySCF, 12 runs (2 to 24 atoms): 7 to 288 s each on 8 vCPUs (AMD EPYC, Intel Xeon).", "CCSD(T) of a molecule or a capped cluster in a triple-zeta basis, with MP2 in a quadruple-zeta one, in PySCF, 6 runs (2 to 19 atoms): 6 to 248 s each on 8 vCPUs (AMD EPYC, Intel Xeon).", "CCSD(T) of a molecule or a capped cluster in a triple-zeta basis, with MP2 in a quadruple-zeta one, in PySCF, 6 runs (24 atoms): 454 to 835 s each on 16 vCPUs (AMD EPYC)."]}